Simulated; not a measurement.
{"material": "amorphous SiO₂/largely crystalline HfO₂ with an oxide layer of 50% Ca and 50% Dy", "family": "dipole layers between amorphous silica and largely crystalline hafnia", "design": {"dopant": "Ca", "codopant": "Dy", "share": 50}, "added_cations_1e14_per_cm2": {"Ca": 3.63, "Dy": 3.63}, "method": "Learned potentials made this structure. NEP89 quenched the two films, and PET-MAD relaxed them, and then, with every mass set to 25 u, melted the middle of the stack at 5000 K, held it at 3200 K for 4.5 ps, cooled it to 1400 K in 9 ps and then to 100 K, and relaxed it. r²SCAN in our DFT code at 500 eV (PAW, Γ point, dipole correction) then relaxed it for up to 12 steps, towards 0.12 eV/Å. Atoms tagged 0 stayed where the potentials put them, and those tagged 2 moved as one body. The undoped stacks' and crystalline oxides' values were calculated beforehand in our DFT code, with the same PAW files. A threshold shift is the vacuum step of a blank, which is the same stack with a layer of HfO₂, less this stack's. The learned potential is poor for open 4f shells, so it melted Y in place of Dy, and only the DFT relaxation tells the two apart. There Dy is trivalent, with its 4f electrons held in the core, so their levels are left out of the gap.", "check_against_measurements": "This method missed its check: for six elements, differences between mean shifts were 0.32 V off, where 0.25 was allowed and predicting no change gives 0.44. That supports a large change's direction, and not its size. The other quantities are unchecked. No measured shift was compared for Ca. Measured with Dy alone, in other stacks: about −0.25 V from a 1 nm cap, of which an unknown share reached the interface (Van Elshocht et al., Journal of Vacuum Science and Technology B 27, 209, 2009).", "limits": "There is no silicon channel, gate metal or fixed charge, and the layer was put at the interface by hand. The potentials have no explicit long-range electrostatics. PET-MAD's energies favour large dipoles more than r²SCAN's do, so it probably exaggerates differences between layers. The slab's free faces can set its gap. The melt's height is fixed by an assumed volume for each oxide, which the added thickness mostly repeats.", "note": "This is one small glass. Its step scatters from glass to glass by 0.6 to 1.2 V, depending on the layer, so only the mean of many is a prediction. A state's shares are as our DFT code divides it among the atoms, and another division would give other shares.", "caution": "Some of these results are doubtful; see the notes after them.", "zero_of_the_shifts": "The blank only adds HfO₂ to HfO₂, which should shift nothing, yet its vacuum step lies 0.26 ± 0.05 V from that of the stack with no layer, for an unknown cause. So the zero of these shifts is unsure by about that much, and those from the blank were mostly more negative than the measured ones.", "threshold_shift_of_all_cells_V": {"mean": -0.68, "standard_error": 0.082, "cells": 128, "mean_from_the_stack_with_no_layer": -0.415}, "r2SCAN": {"vacuum_step_hafnia_less_silica_eV": 0.018, "slab_gap_eV": 3.548, "highest_filled_state_shares": {"O": 0.95, "Si": 0.04, "Hf": 0.0, "Ca": 0.0, "Dy": 0.01}, "lowest_empty_state_shares": {"O": 0.65, "Si": 0.3, "Hf": 0.0, "Ca": 0.04, "Dy": 0.01}, "threshold_shift_V": -1.84, "largest_force_left_eV_per_angstrom": 0.106, "dopants": {"Ca": {"effective_coordination_number": 4.66, "oxygen_bond_angstrom": 2.303, "share_of_its_oxygens_on_Si": 0.58, "share_of_its_oxygens_on_Hf": 0.47}, "Dy": {"effective_coordination_number": 5.83, "oxygen_bond_angstrom": 2.265, "share_of_its_oxygens_on_Si": 0.5, "share_of_its_oxygens_on_Hf": 0.54}}, "Si_O_Si_bridges": 41, "oxygens_on_one_Si": 14, "O_O_bonds": 0}, "structure_from_the_learned_potentials": {"cell_angstrom": [10.5, 10.5, 29.0], "elements": "O O Si O O O O O O Si Si Si Si O O Si O Si O O O Si Si O O Si O O Si O O O O Si O Si Si O O Si O O O O O O O O Si O O O Si O O O O Si Si Si Si O Si Si O O O O O Si O O Hf O O Hf O Hf Hf O O O Hf Hf O O Hf O Hf O Hf O O O Hf O Hf O O O O O Hf O O O O O O O O O O O O O O O O Hf O O Hf Hf O O O Hf O O Hf Hf O O O Hf O O Hf Hf O Hf Hf Hf O Ca Dy Dy O O O O O Dy O O Ca O Ca Dy O Ca", "tags": "110010010100100011101110111010101001111001101001011001010110000100111010212121212121211122222212111112212222111211112111111211222211222212212122111111111111111111", "positions_angstrom": [[0.798, 1.307, 12.581], [4.445, 8.455, 9.94], [0.344, 5.976, 6.207], [9.718, 9.804, 5.395], [3.131, 2.424, 12.496], [4.152, 6.838, 7.893], [7.251, 0.693, 5.279], [1.002, 3.964, 12.468], [0.529, 8.757, 7.514], [9.455, 8.355, 11.022], [0.458, 9.596, 8.886], [3.5, 6.407, 6.466], [5.61, 5.303, 12.039], [6.832, 5.11, 6.757], [0.654, 3.058, 7.938], [5.507, 4.121, 6.625], [6.72, 0.054, 9.706], [0.786, 5.35, 13.319], [7.38, 5.414, 9.006], [6.113, 8.684, 7.899], [1.693, 2.416, 10.32], [6.26, 4.263, 9.337], [8.626, 5.755, 11.831], [4.323, 5.068, 6.01], [5.752, 9.269, 12.139], [2.628, 7.698, 13.726], [7.506, 0.736, 14.142], [5.189, 3.599, 8.133], [0.538, 2.073, 9.211], [5.562, 2.706, 5.753], [7.172, 5.322, 12.44], [8.28, 10.356, 7.483], [0.349, 7.758, 11.457], [6.818, 10.139, 8.166], [4.544, 0.043, 5.363], [4.68, 2.597, 12.855], [6.261, 1.2, 15.064], [4.964, 6.749, 12.033], [9.534, 9.06, 9.536], [5.759, 1.071, 5.916], [3.595, 9.379, 7.514], [3.243, 8.536, 12.387], [7.109, 2.975, 9.828], [9.48, 6.137, 7.136], [5.496, 1.811, 11.742], [8.721, 3.647, 7.487], [3.735, 7.748, 5.504], [1.655, 9.539, 9.952], [0.486, 8.895, 5.88], [9.59, 2.18, 9.879], [8.335, 7.163, 11.079], [1.92, 6.02, 6.684], [4.563, 8.34, 8.318], [9.046, 4.545, 10.824], [1.916, 9.595, 5.435], [5.304, 4.737, 10.523], [0.292, 7.362, 5.31], [4.667, 8.286, 11.572], [8.529, 3.01, 10.744], [8.717, 0.44, 6.011], [3.476, 9.358, 5.885], [0.119, 4.393, 5.728], [10.071, 3.192, 6.722], [1.611, 2.548, 11.983], [9.642, 1.796, 6.01], [0.574, 0.648, 8.51], [1.382, 8.647, 14.09], [2.113, 6.273, 13.119], [8.322, 2.281, 12.127], [8.234, 5.179, 7.624], [9.156, 9.615, 12.042], [5.866, 0.78, 7.513], [6.555, 5.834, 22.194], [3.044, 3.057, 19.654], [4.806, 6.948, 21.903], [6.47, 6.864, 18.144], [6.554, 4.461, 23.666], [4.748, 4.275, 19.51], [1.308, 3.17, 23.294], [6.505, 5.651, 20.058], [3.057, 4.462, 23.665], [6.639, 0.356, 20.084], [8.306, 8.421, 23.29], [6.588, 1.75, 18.408], [1.309, 9.676, 21.707], [9.982, 8.231, 20.067], [8.133, 4.387, 19.611], [9.97, 0.343, 20.005], [3.055, 5.834, 22.191], [3.056, 9.711, 23.666], [10.056, 0.588, 22.19], [10.056, 4.464, 23.667], [3.056, 2.021, 23.721], [6.556, 7.27, 23.719], [1.109, 9.616, 19.558], [1.308, 4.425, 21.71], [10.125, 6.919, 18.542], [10.056, 5.366, 20.053], [1.036, 5.484, 17.902], [6.693, 8.324, 19.589], [3.14, 10.241, 16.377], [8.304, 4.426, 21.711], [8.306, 3.17, 23.294], [8.829, 8.311, 17.769], [10.056, 2.022, 23.718], [3.055, 7.27, 23.716], [4.806, 1.699, 21.903], [10.056, 7.273, 23.718], [8.494, 2.764, 18.467], [10.112, 2.722, 15.977], [5.198, 5.374, 17.798], [8.304, 9.675, 21.706], [9.794, 0.125, 15.853], [1.183, 8.181, 18.162], [1.04, 0.379, 17.973], [3.031, 10.399, 19.902], [8.306, 6.95, 21.902], [3.094, 5.588, 20.059], [6.477, 3.15, 19.896], [4.522, 8.876, 16.325], [0.746, 2.933, 18.332], [8.086, 0.268, 17.892], [9.872, 1.48, 17.54], [6.556, 0.585, 22.193], [5.844, 10.215, 15.565], [6.704, 2.161, 16.276], [10.055, 9.714, 23.66], [1.307, 8.421, 23.29], [4.806, 9.672, 21.709], [1.308, 1.702, 21.903], [8.367, 9.5, 19.565], [1.522, 4.354, 19.624], [4.807, 4.423, 21.708], [6.557, 2.02, 23.719], [6.557, 9.712, 23.665], [4.806, 8.418, 23.292], [4.902, 2.828, 17.998], [8.306, 1.701, 21.902], [3.056, 0.585, 22.194], [1.042, 4.009, 16.486], [1.306, 6.95, 21.901], [4.96, 9.527, 19.585], [10.055, 5.836, 22.194], [4.807, 3.169, 23.292], [4.94, 4.222, 13.061], [1.142, 9.368, 16.193], [7.264, 0.238, 11.905], [1.202, 9.624, 12.05], [0.744, 5.111, 14.899], [5.035, 2.026, 14.344], [9.761, 5.827, 12.968], [2.779, 3.172, 16.311], [5.102, 0.271, 18.083], [3.081, 1.49, 17.889], [3.683, 7.64, 14.953], [6.458, 7.811, 16.388], [9.571, 1.684, 14.045], [4.527, 8.108, 18.218], [4.896, 3.91, 16.056], [7.966, 9.467, 16.057], [8.287, 5.78, 18.128], [4.964, 1.49, 9.652]]}, "structure_after_r2SCAN": {"cell_angstrom": [10.5, 10.5, 29.0], "elements": "O O Si O O O O O O Si Si Si Si O O Si O Si O O O Si Si O O Si O O Si O O O O Si O Si Si O O Si O O O O O O O O Si O O O Si O O O O Si Si Si Si O Si Si O O O O O Si O O Hf O O Hf O Hf Hf O O O Hf Hf O O Hf O Hf O Hf O O O Hf O Hf O O O O O Hf O O O O O O O O O O O O O O O O Hf O O Hf Hf O O O Hf O O Hf Hf O O O Hf O O Hf Hf O Hf Hf Hf O Ca Dy Dy O O O O O Dy O O Ca O Ca Dy O Ca", "tags": "110010010100100011101110111010101001111001101001011001010110000100111010212121212121211122222212111112212222111211112111111211222211222212212122111111111111111111", "positions_angstrom": [[0.651, 1.185, 12.574], [4.399, 8.377, 9.943], [0.344, 5.976, 6.207], [9.718, 9.804, 5.395], [2.96, 2.374, 12.563], [4.152, 6.838, 7.893], [7.251, 0.693, 5.279], [0.782, 3.842, 12.493], [0.529, 8.757, 7.514], [9.385, 8.287, 10.99], [0.458, 9.596, 8.886], [3.5, 6.407, 6.466], [5.508, 5.176, 12.053], [6.832, 5.11, 6.757], [0.654, 3.058, 7.938], [5.507, 4.121, 6.625], [6.674, 0.028, 9.704], [0.592, 5.183, 13.408], [7.384, 5.365, 9.016], [6.113, 8.684, 7.899], [1.592, 2.394, 10.362], [6.258, 4.223, 9.341], [8.52, 5.693, 11.858], [4.323, 5.068, 6.01], [5.624, 9.08, 12.179], [2.444, 7.541, 13.743], [7.227, 0.52, 14.13], [5.189, 3.599, 8.133], [0.483, 2.071, 9.217], [5.562, 2.706, 5.753], [7.056, 5.311, 12.47], [8.28, 10.356, 7.483], [0.281, 7.685, 11.408], [6.818, 10.139, 8.166], [4.544, 0.043, 5.363], [4.529, 2.441, 12.854], [5.979, 0.885, 15.07], [4.768, 6.579, 12.028], [9.529, 9.05, 9.528], [5.759, 1.071, 5.916], [3.595, 9.379, 7.514], [3.089, 8.361, 12.39], [7.05, 2.898, 9.826], [9.48, 6.137, 7.136], [5.311, 1.642, 11.724], [8.721, 3.647, 7.487], [3.735, 7.748, 5.504], [1.643, 9.514, 9.958], [0.486, 8.895, 5.88], [9.519, 2.15, 9.843], [8.284, 7.074, 11.031], [1.92, 6.02, 6.684], [4.563, 8.34, 8.318], [8.928, 4.433, 10.915], [1.916, 9.595, 5.435], [5.272, 4.635, 10.518], [0.292, 7.362, 5.31], [4.527, 8.129, 11.583], [8.445, 2.892, 10.776], [8.717, 0.44, 6.011], [3.476, 9.358, 5.885], [0.119, 4.393, 5.728], [10.071, 3.192, 6.722], [1.449, 2.455, 12.024], [9.642, 1.796, 6.01], [0.574, 0.648, 8.51], [1.199, 8.506, 14.067], [1.922, 6.092, 13.213], [8.206, 2.093, 12.112], [8.234, 5.179, 7.624], [9.039, 9.509, 12.033], [5.866, 0.78, 7.513], [6.082, 5.318, 22.268], [2.581, 2.565, 19.754], [4.333, 6.431, 21.977], [5.93, 6.41, 18.242], [6.08, 3.945, 23.74], [4.283, 3.766, 19.599], [0.834, 2.654, 23.368], [6.01, 5.176, 20.131], [2.584, 3.945, 23.739], [6.18, -0.111, 20.14], [7.833, 7.904, 23.364], [6.17, 1.287, 18.479], [0.836, 9.159, 21.781], [9.525, 7.74, 20.156], [7.671, 3.951, 19.676], [9.512, -0.14, 20.098], [2.582, 5.318, 22.265], [2.582, 9.195, 23.74], [9.583, 0.071, 22.264], [9.583, 3.947, 23.741], [2.583, 1.504, 23.794], [6.083, 6.754, 23.793], [0.663, 9.141, 19.625], [0.834, 3.909, 21.784], [9.681, 6.468, 18.621], [9.592, 4.871, 20.121], [0.565, 5.01, 17.978], [6.259, 7.868, 19.653], [2.687, 9.886, 16.439], [7.831, 3.909, 21.785], [7.833, 2.654, 23.367], [8.504, 7.932, 17.813], [9.583, 1.506, 23.792], [2.582, 6.754, 23.79], [4.333, 1.183, 21.977], [9.583, 6.757, 23.792], [8.079, 2.338, 18.534], [9.707, 2.353, 15.994], [4.703, 4.887, 17.887], [7.831, 9.159, 21.78], [9.415, -0.267, 15.884], [0.771, 7.706, 18.252], [0.554, -0.108, 18.043], [2.586, 9.933, 19.95], [7.832, 6.434, 21.976], [2.613, 5.086, 20.123], [6.04, 2.681, 19.958], [4.196, 8.656, 16.464], [0.383, 2.443, 18.328], [7.672, -0.167, 17.947], [9.452, 1.076, 17.556], [6.082, 0.068, 22.267], [5.517, 9.892, 15.514], [6.326, 1.763, 16.37], [9.582, 9.197, 23.733], [0.834, 7.904, 23.364], [4.332, 9.156, 21.783], [0.834, 1.186, 21.977], [7.939, 9.035, 19.629], [1.057, 3.868, 19.698], [4.334, 3.907, 21.782], [6.084, 1.504, 23.793], [6.083, 9.195, 23.739], [4.333, 7.902, 23.366], [4.447, 2.31, 18.093], [7.832, 1.185, 21.976], [2.582, 0.068, 22.268], [0.65, 3.61, 16.515], [0.832, 6.434, 21.975], [4.521, 9.068, 19.657], [9.582, 5.319, 22.268], [4.334, 2.653, 23.366], [4.886, 4.042, 13.04], [0.738, 8.918, 16.253], [7.1, 0.08, 11.912], [1.127, 9.529, 12.065], [0.504, 4.831, 14.966], [4.812, 1.792, 14.327], [9.623, 5.794, 13.028], [2.364, 2.737, 16.377], [4.722, -0.267, 18.071], [2.577, 1.059, 17.97], [3.463, 7.466, 14.979], [6.051, 7.467, 16.548], [9.37, 1.27, 14.059], [4.066, 7.667, 18.294], [4.491, 3.428, 16.181], [7.593, 9.047, 16.144], [7.801, 5.397, 18.231], [4.938, 1.508, 9.603]]}, "notes_on_the_results": {"known_limit": "Where our DFT code holds a lanthanide's 4f shell in the core, it uses pslibrary's PAW files with an added f projector. That projector was set by agreement with VASP, so a repeat in VASP isn't wholly independent. "}, "run_times": ["melt and quench of 2 cells with the learned potential PET-MAD, 64 runs (162 atoms): 2,986 to 5,353 s each on 4 vCPUs (AMD EPYC, Intel Xeon).", "r²SCAN relaxation in our DFT code, 128 runs (162 atoms): 137 to 1,012 s each on 16 vCPUs (AMD EPYC, Intel Xeon).", "HSE06 single point in our DFT code, 4 runs (162 atoms): 480 to 729 s each on 16 vCPUs (AMD EPYC)."]}